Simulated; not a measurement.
{"formula": "HfZr3O8", "space_group": "P1", "property": "vacancy", "of": {"defect": "O vacancy", "site": ["O", "1a", 0.8059, 0.7519, 0.3005], "charge": 0}, "method": {"name": "r²SCAN supercell, relaxed in a fixed cell", "program": "dft", "known_error": "In 25 pure metals the vacancy's energy was 0.3 eV from the measured one on average and up to 1.1 eV off, and O's in twelve oxides 0.8 eV and up to 1.9; no alloy or metallic compound was checked, and of magnetic compounds only two oxides, whose O vacancies were 0.3 and 0.9 eV too high."}, "notes": ["It is in a supercell of 96 atoms that repeats every 10.6 Å.", "In the compound the chemical potential of O is at most its element's, and wherever it is lower, the vacancy costs less by as much.", "Only the neutral defect was calculated, though in a crystal with a gap a charged one may cost less.", "An element's sites are numbered in the order in which the structure lists them.", "The values leave out spin–orbit coupling.", "The remaining notes are on the crystal's structure and ground state.", "The gap in r²SCAN is typically 20 to 30% too narrow, by our tests."], "structure": {"cell": {"a": 5.062, "b": 5.088, "c": 5.276, "alpha": 89.92, "beta": 89.98, "gamma": 89.85}, "sites": [["Hf", "1a", 0, 0, 0], ["Zr", "1a", 0.0015, 0.4996, 0.5627], ["Zr", "1a", 0.534, 0.9992, 0.501], ["Zr", "1a", 0.5339, 0.4999, 0.0624], ["O", "1a", 0.1996, 0.8585, 0.6688], ["O", "1a", 0.2, 0.3551, 0.8999], ["O", "1a", 0.3337, 0.8597, 0.1672], ["O", "1a", 0.3392, 0.361, 0.4006], ["O", "1a", 0.732, 0.7508, 0.8025], ["O", "1a", 0.7329, 0.2495, 0.7626], ["O", "1a", 0.8059, 0.7519, 0.3005], ["O", "1a", 0.807, 0.2502, 0.261]], "relaxed_in": "r²SCAN", "starting_structure": "an ordered model of a disordered alloy, made by putting other elements into a structure from the Materials Project or the Crystallography Open Database and relaxing it with the learned potential PET-OMat"}, "values": {"formation_energy_with_its_atom_put_in_its_element_eV": 6.32, "the_same_with_no_atom_moved_eV": 6.48, "element_as": "O₂ molecules", "change_of_net_moment_muB": 0.0}, "ground_state": {"method": "r²SCAN", "program": "dft", "energy_above_hull_meV_per_atom": 18, "magnetic_order": "none"}, "notes_on_the_results": {"notes": ["Of the sites that DFT relaxed, the cheapest is O7.", "Relaxing moves the nearest atoms: 3 Zr by 0.02 Å inwards on average; 1 Hf by 0.07 Å outwards; 2 O by 0.06 Å inwards on average.", "The crystal's gap in r²SCAN is 4.43 eV, and the vacancy leaves 2.0 electrons in it, about 2.7 eV above the valence band.", "A learned potential (PET-OMat) gave DFT its first guesses, and found no other low minimum by pushing the atoms around this vacancy. Also relaxed: O6, 0.02 eV higher (its largest move is O's 0.10 Å and its highest filled level lies about 2.6 eV above the valence band); O8, 0.04 eV higher (its largest move is O's 0.10 Å and its highest filled level lies about 2.6 eV above the valence band); O5, 0.08 eV higher (its largest move is O's 0.09 Å and its highest filled level lies about 2.6 eV above the valence band); O4, 0.26 eV higher; O1, 0.30 eV higher; O3, 0.33 eV higher; O2, 0.35 eV higher."]}, "run_times": {"this_property": ["The learned potential PET-OMat, relaxations of a supercell with a vacancy (95 atoms, 8 defect positions): 7.7 min on 16 vCPUs (AMD EPYC).", "r²SCAN relaxation in a fixed cell, 9 runs (8 k-points): from 50 s (96 atoms, 5 steps) to 93 s (95 atoms, 7 steps) on 16 vCPUs (AMD EPYC), summing to 12 min.", "r²SCAN single point, 29 runs: from 12 s (12 atoms, 216 k-points) to 2.1 min (95 atoms, 3×3×3 k-mesh) on 16 vCPUs (AMD EPYC), summing to 33 min.", "r²SCAN single point (12 atoms, 64 k-points): 14 s on 4 vCPUs (AMD EPYC).", "Together these used 14 vCPU-hours.", "Its runs, timed or not, include those on the perfect crystal, but not any shared ones behind its element's energy."]}}